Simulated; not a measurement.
{"formula": "MgRh4Ga3", "space_group": "Pmmm", "property": "relaxed structure and formation energy", "method": {"name": "r²SCAN", "program": "dft", "known_error": "On alloys and other crystals with few anions or none in our tests, it missed measured formation enthalpies by 0.05 eV per atom and volumes by 1.5% on average. Its competing phases and elements may have used any of our builds. Put on one zero, their energies agreed within 0.13 meV per atom in nine of ten, but about one magnetic run in fifty ended in another state."}, "notes": ["A learned potential took the relaxation's first steps, and DFT finished it. No distortion of lower symmetry was looked for, except any that an order of spins or orbitals brings, so the crystal may be unstable against one.", "The hull is built from a list of measured and predicted phases of these elements, in the same method. Most of those were relaxed by a learned potential and then loosely by DFT, which in a few left the potential's cell as it was.", "In our tests the cohesive energies of 22 transition metals missed by 0.4 eV per atom on average, and a compound carries its elements' errors in proportion.", "The states at the Fermi level are averaged over about 0.1 eV.", "A label such as Rh1 counts that element's sites, in the structure's order.", "The formation energy is relative to hcp Mg, fcc Rh and α-Ga."], "values": {"formation_energy_eV_per_atom": -0.766, "energy_above_hull_meV_per_atom": 14, "cohesive_energy_eV_per_atom": 4.76, "band_gap_eV": 0.0, "states_at_fermi_level_per_eV_per_atom": 0.18, "unenhanced_sommerfeld_coefficient_mJ_per_K2_per_mol_of_atoms": 0.43, "density_g_per_cm3": 9.78, "volume_Å3_per_atom": 13.7, "magnetic_order": "none", "dimensions_of_bonding": 3, "is_polar": false, "nearest_neighbours_Å": {"Rh–Ga": 2.53, "Mg–Rh": 2.61}, "neighbours": {"Mg": "8 Rh (4 at 2.61 and 4 at 2.69 Å), 4 Ga at 2.98 Å and 2 Mg at 3.02 Å", "Rh1": "4 Ga at 2.57 Å, 4 Mg at 2.61 Å and 6 Rh (2 at 3.02 and 4 at 3.08 Å)", "Rh2": "8 Ga (4 at 2.61 and 4 at 2.65 Å) and 6 Rh (4 at 2.95 and 2 at 3.02 Å)", "Rh3": "6 Ga (2 at 2.53 and 4 at 2.61 Å), 2 Mg at 2.69 Å and 6 Rh (2 at 2.95, 2 at 3.02 and 2 at 3.08 Å)", "Ga1": "8 Rh (4 at 2.53 and 4 at 2.61 Å) and 6 Ga (2 at 3.02 and 4 at 3.05 Å)", "Ga2": "8 Rh (2 at 2.57, 4 at 2.61 and 2 at 2.65 Å), 2 Mg at 2.98 Å and 4 Ga (2 at 3.02 and 2 at 3.05 Å)"}, "lowest_mixture_of_other_formulas": [{"formula": "MgRh6Ga5", "space_group": "Immm", "share_of_atoms": 0.5, "formation_energy_eV_per_atom": -0.773, "structure_is_from": "Alexandria"}, {"formula": "MgRh3Ga2", "space_group": "P-3m1", "share_of_atoms": 0.5, "formation_energy_eV_per_atom": -0.778, "structure_is_by_analogy": true}], "energy_above_that_mixture_meV_per_atom": 10}, "structure": {"cell": {"a": 3.016, "b": 4.262, "c": 8.523}, "sites": [["Mg", "1a", 0, 0, 0], ["Rh", "1f", 0.5, 0.5, 0], ["Rh", "1h", 0.5, 0.5, 0.5], ["Rh", "2s", 0.5, 0, 0.261], ["Ga", "1c", 0, 0, 0.5], ["Ga", "2r", 0, 0.5, 0.2444]], "relaxed_in": "r²SCAN", "before_relaxation": {"source": "a calculated one from the Alexandria database", "space_group": "Pmmm", "cell": {"a": 3.049, "b": 4.306, "c": 8.616}, "sites": [["Mg", "1a", 0, 0, 0], ["Rh", "1f", 0.5, 0.5, 0], ["Rh", "1h", 0.5, 0.5, 0.5], ["Rh", "2s", 0.5, 0, 0.2609], ["Ga", "1c", 0, 0, 0.5], ["Ga", "2r", 0, 0.5, 0.2442]]}}, "notes_on_the_results": {"notes": ["The crystal lies 14 meV per atom above another structure of this formula, one built by analogy with a form of HoRh₄Ga₃, in space group R-3m. That structure has a formation energy of −0.780 eV per atom and 13.7 Å³ per atom, and is listed with 8 atoms in its primitive cell. On its own mesh of k-points, that structure's gap is zero in r²SCAN.", "The relaxed crystal is itself among the listed phases, one from Alexandria.", "No lower state came from starting with parallel spins."]}, "run_times": {"relaxation_and_ground_state": ["The learned potential PET-MAD, first guess at the structure, which DFT may not use (8 atoms): 15 s on 4 vCPUs (AMD EPYC).", "r²SCAN single point, 5 runs (8 atoms): from 9 s (288 k-points, light settings) to 18 s (800 k-points) on 4 vCPUs (AMD EPYC), summing to 67 s.", "r²SCAN relaxation (8 atoms, 324 k-points, 5 steps): 8 s on 16 vCPUs (AMD EPYC).", "r²SCAN single point with band energies (8 atoms, 420 k-points, bands at 342 k-points): 8 s on 16 vCPUs (AMD EPYC).", "Together these used 9.7 vCPU-minutes."]}}